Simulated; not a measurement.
{"formula": "(NH4)2PO3F", "space_group": "Pna2_1", "property": "band gap under pressure", "method": {"name": "r²SCAN+rVV10, from cells of slightly less and more volume with the shape and atoms relaxed, at 0 K", "program": "dft", "known_error": "In our tests of r²SCAN on nine mostly stiff crystals without moments, the gap's dE/d ln V was on average 1.0 eV from the measured one and its dE/dP 7 meV per GPa, though a soft crystal's error per GPa can be many times that."}, "notes": ["The remaining notes are on the crystal's structure and ground state.", "In a crystal of molecules, the gap in r²SCAN+rVV10 was typically 35 to 45% narrower than by G₀W₀ in our tests."], "caution": "Some of these results are doubtful; see the notes after them.", "values": {"gap_slope_with_pressure_meV_per_GPa": null, "gap_slope_with_log_volume_eV": null, "least_direct_gap_slope_with_log_volume_eV": null, "hydrostatic_bulk_modulus_GPa": null}, "structure": {"cell": {"a": 7.865, "b": 11.289, "c": 5.943}, "sites": [["N", "4a", 0.0908, 0.1884, 0], ["N", "4a", 0.1403, 0.5395, 0.0041], ["H", "4a", 0.0303, 0.8245, 0.563], ["H", "4a", 0.0098, 0.5291, 0.0188], ["H", "4a", 0.0905, 0.2175, 0.8373], ["H", "4a", 0.1589, 0.1098, 1.0085], ["H", "4a", 0.1557, 0.2498, 0.0981], ["H", "4a", 0.1726, 0.6255, 0.0519], ["H", "4a", 0.1766, 0.5232, 0.8391], ["H", "4a", 0.2009, 0.4774, 0.1043], ["P", "4a", 0.1883, 0.8736, 0.9859], ["O", "4a", 0.2012, 0.7704, 0.1436], ["O", "4a", 0.2144, 0.4842, 0.5569], ["O", "4a", 0.2143, 0.8464, 0.7378], ["F", "4a", 0.0065, 0.0844, 0.498]], "relaxed_in": "r²SCAN+rVV10", "starting_structure": "a measured one from the Crystallography Open Database"}, "ground_state": {"method": "r²SCAN+rVV10", "program": "dft", "energy_above_hull_meV_per_atom": 0, "band_gap_eV": 5.34, "magnetic_order": "none"}, "notes_on_the_results": {"notes": ["Under pressure the structure rearranges, with atoms moving by up to 0.15 Å, so the numbers that follow may be far off, and don't count as results. With 2% less and more volume (steps of 0.02 in ln V), and the shape and atoms relaxed, the pressure changes by +0.53 and −0.52 GPa, which is a bulk modulus of 26.1 GPa. Each 1% of volume changes a by 0.29%, b by 0.51% and c by 0.20%. The r²SCAN+rVV10 gap changes by +64 meV when squeezed and by −67 meV when stretched, so dE/d ln V is −3.29 eV and dE/dP is 126.1 meV per GPa. The gap stays direct, so the least direct gap has nearly the same slope.", "Its elastic constants didn't settle whether the structure is mechanically stable, and these results are for it with its symmetry kept."]}, "run_times": {"this_property": ["r²SCAN+rVV10 relaxation in a fixed cell, 8 runs (60 atoms, 80 k-points): from 23 s (3 steps) to 2.0 min (7 steps) on 16 vCPUs, summing to 9.1 min.", "r²SCAN+rVV10 single point with band energies, 3 runs (60 atoms, 16 k-points, bands at 33 k-points): 24 to 66 s each on 16 vCPUs, summing to 2.2 min.", "Together these used 3.0 vCPU-hours."]}}